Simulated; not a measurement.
{"formula": "Sc4Ta2In3C3", "space_group": "C2/c", "property": "relaxed structure and formation energy", "method": {"name": "r²SCAN", "program": "dft", "known_error": "On alloys and other crystals with few anions or none in our tests, it missed measured formation enthalpies by 0.05 eV per atom and volumes by 1.5% on average. Its competing phases and elements may have used any of our builds. Put on one zero, their energies agreed within 0.13 meV per atom in nine of ten, but about one magnetic run in fifty ended in another state."}, "notes": ["A learned potential took the relaxation's first steps, and DFT finished it. No distortion of lower symmetry was looked for, except any that an order of spins or orbitals brings, so the crystal may be unstable against one.", "The values with spin–orbit coupling rest on a further run, with no atom moved. All the others leave it out.", "The hull is built from a list of measured and predicted phases of these elements, in the same method. Most of those were relaxed by a learned potential and then loosely by DFT, which in a few left the potential's cell as it was.", "In our tests the cohesive energies of 22 transition metals missed by 0.4 eV per atom on average, and a compound carries its elements' errors in proportion.", "The states at the Fermi level are averaged over about 0.1 eV.", "A label such as Sc1 counts that element's sites, in the structure's order.", "Our list of phases has no other structure of this formula, so none was compared."], "values": {"formation_energy_eV_per_atom": -0.691, "energy_above_hull_meV_per_atom": 19, "cohesive_energy_eV_per_atom": 5.86, "band_gap_eV": 0.0, "states_at_fermi_level_per_eV_per_atom": 0.47, "unenhanced_sommerfeld_coefficient_mJ_per_K2_per_mol_of_atoms": 1.12, "density_g_per_cm3": 7.4, "volume_Å3_per_atom": 17.25, "magnetic_order": "none", "formation_energy_with_spin_orbit_eV_per_atom": -0.692, "band_gap_with_spin_orbit_eV": 0.0, "states_at_fermi_level_with_spin_orbit_per_eV_per_atom": 0.48, "dimensions_of_bonding": 3, "is_polar": false, "nearest_neighbours_Å": {"Ta–C": 2.13, "Sc–C": 2.3, "In–In": 3.05}, "neighbours": {"Sc1 and Sc2": "3 C at 2.30 to 2.31 Å, 4 Ta at 3.03 to 3.40 Å, 5 Sc at 3.11 to 3.41 Å and 3 In at 3.10 to 3.15 Å", "Ta": "3 C (2 at 2.13 and 1 at 2.14 Å), 1 Ta at 2.96 Å, 8 Sc at 3.03 to 3.40 Å and 3 In (2 at 3.12 and 1 at 3.16 Å)", "In1 and In2": "6 In (2 at 3.05 and 4 at 3.42 to 3.43 Å), 4 Sc at 3.10 to 3.15 Å and 2 Ta at 3.12 to 3.16 Å [anticuboctahedron]", "C1": "2 Ta at 2.14 Å and 4 Sc (2 at 2.30 and 2 at 2.31 Å) [CTa₂Sc₄ octahedron, angles 85 to 95°]", "C2": "2 Ta at 2.13 Å and 4 Sc at 2.31 Å [CTa₂Sc₄ octahedron, angles 85 to 100°]"}, "lowest_mixture_of_other_formulas": [{"formula": "Sc3InC", "space_group": "Pm-3m", "share_of_atoms": 0.312, "formation_energy_eV_per_atom": -0.812, "structure_is_from": "the Materials Project"}, {"formula": "ScTa2C3", "space_group": "Immm", "share_of_atoms": 0.312, "formation_energy_eV_per_atom": -0.83, "structure_is_from": "Alexandria"}, {"formula": "ScIn2", "space_group": "Cmmm", "share_of_atoms": 0.281, "formation_energy_eV_per_atom": -0.467, "structure_is_from": "the Materials Project"}, {"formula": "Ta2C", "space_group": "P-3m1", "share_of_atoms": 0.094, "formation_energy_eV_per_atom": -0.698, "structure_is_from": "the Materials Project"}], "energy_above_that_mixture_meV_per_atom": 19}, "structure": {"cell": {"a": 9.867, "b": 5.708, "c": 15.086, "beta": 103.02}, "sites": [["Sc", "8f", 0.1125, 0.0724, 0.0853], ["Sc", "8f", 0.2153, 0.0899, 0.4147], ["Ta", "8f", 0.0632, 0.4118, 0.9263], ["In", "4e", 0, 0.8919, 0.25], ["In", "8f", 0.1536, 0.4298, 0.2477], ["C", "4c", 0.25, 0.25, 0], ["C", "8f", 0.0776, 0.2672, 0.5]], "relaxed_in": "r²SCAN", "before_relaxation": {"source": "a calculated one from the Open Quantum Materials Database", "space_group": "C2/c", "cell": {"a": 9.885, "b": 5.725, "c": 15.173, "beta": 102.99}, "sites": [["Sc", "8f", 0.1124, 0.0727, 0.0848], ["Sc", "8f", 0.2156, 0.0892, 0.4152], ["Ta", "8f", 0.063, 0.4122, 0.9265], ["In", "4e", 0, 0.8917, 0.25], ["In", "8f", 0.1549, 0.426, 0.2477], ["C", "4c", 0.25, 0.25, 0], ["C", "8f", 0.078, 0.2661, 0.5]]}}, "notes_on_the_results": {"notes": ["Through its 3 C, each Sc shares edges with 2 Sc and 1 Ta, and corners with 5 Sc (Sc–C–Sc 89 to 180°) and 4 Ta. Through its 3 C, Ta shares edges with 2 Sc and 1 Ta, and corners with 8 Sc and 1 Ta (Ta–C–Ta 180°). That count leaves out In.", "The formation energy is relative to hcp Sc (ferromagnetic in r²SCAN, unlike the real metal; the moments lower that metal by about 40 meV per Sc atom), bcc Ta, tetragonal In and graphite.", "No lower state came from starting with parallel or opposed spins."]}, "run_times": {"relaxation_and_ground_state": ["The learned potential PET-MAD, first guess at the structure, which DFT may not use (24 atoms): 14 s on 4 vCPUs (AMD EPYC).", "r²SCAN single point (24 atoms, 24 k-points, spin-polarised): 38 s on 4 vCPUs (Intel Xeon).", "r²SCAN single point, 11 runs: from 13 s (24 atoms, 72 k-points, light settings) to 47 s (24 atoms, 225 k-points) on 16 vCPUs, summing to 5.5 min.", "r²SCAN relaxation, 2 runs (24 atoms): 16 s (96 k-points, 5 steps) and 70 s (225 k-points, 4 steps) on 16 vCPUs.", "r²SCAN single point with band energies (24 atoms, 120 k-points, bands at 164 k-points): 21 s on 16 vCPUs (AMD EPYC).", "r²SCAN single point with density of states (24 atoms, 50 k-points, 400-point k-mesh for the density of states): 15 s on 16 vCPUs (AMD EPYC).", "r²SCAN+SOC single point with density of states (24 atoms, 50 k-points, 400-point k-mesh for the density of states): 1.7 min on 16 vCPUs (Intel Xeon).", "Together these used 2.5 vCPU-hours."]}}